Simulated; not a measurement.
{"step": "C–H → bare C + H in a nearby bond", "site": "a dangling bond on C, backed by three Si", "place": "0.8 Å into the 4H-SiC from interface 2, the C face, (000-1), of 4H-SiC under SiO₂", "stack": "SiO₂ on the polar faces of 4H-SiC (model 3)", "series": ["H that leaves one passivated site, to end in a nearby bond (at H186, a dangling bond on C, backed by three Si) in a stack of SiO₂ on the polar faces of 4H-SiC (model 3), by the charge", "the step X–H → bare X + H in a nearby bond (X is the site's own atom), at the dangling bonds in a stack of SiO₂ on the polar faces of 4H-SiC (model 3)"], "model": "The clean cell has 280 atoms and is 11.1 × 11.1 Å in the plane. It repeats 15 Å of 4H-SiC and 12 Å of amorphous SiO₂, with no vacuum. In the plane the 4H-SiC has r²SCAN's lattice constant (a = 3.078 Å). The film is one small, fully bonded network of about 2.2 g/cm³, which stands in for the glass. Interface 1 has 11 Si–O bonds to the film, with one C adatom on a hollow between three Si (the H3 site). Interface 2 has six C–Si and three C–O bonds to the film. The cell is one of 48 networks that were annealed by switching bonds under a model of springs, with eight H atoms on chosen sorts of site. The learned potential PET-MAD relaxed the lowest, and r²SCAN chose among eight for a low energy, a clean gap, a small field in the channel and a usual density. The cell was aged until 47 anneals and pushes with PET-MAD proposed nothing that r²SCAN put 0.01 eV lower. r²SCAN then relaxed its atoms and its period. A real interface has many local structures, and this is only one.", "method": "Plane-wave PAW DFT in our DFT code, with waves that fade out about a cutoff of 510 eV and end at 561, the one k-point (¼, ¼, ¼) and 0.01 eV of Gaussian smearing. A model of springs sketched routes for this step, with its possible partners and the sides from which they meet. A learned potential followed those, and proposed 4 routes. The meta-GGA r²SCAN took a single point at each one's top, and relaxed the ends of each, with all atoms free in a fixed lattice. It ran a climbing-image nudged elastic band of five inner images on 2 of them, and the one with about the lowest top is given, with a preference for the named bonds and for low ends. The screened hybrid HSE06 then relaxed that route's ends and band again. The values in the double range-separated hybrid HISS are single points on HSE06's structures. The values in the GGA RPBE are single points on r²SCAN's structures. The periodic images of each stage's fitted dipole are removed by this study's own model of layered dielectrics. Every functional's start, top and end were solved with a search for lower electronic states. This is one step at one site of one model, and another mechanism can be lower. The energies have no vibrations, tunnelling or temperature.", "known_errors": "Against 10 measured activation energies of H₂'s reaction with dangling bonds and of the H's loss, with zero-point terms, HSE06 was 0.35 eV off on average (16% of their size). That missed our marks, but beat predicting no change between like cases. The others' mean misses were: HISS 0.36 eV (17%), r²SCAN 0.39 eV (18%). At the Si and Ge of a channel, its barriers counted from H₂ in the gas were on average 0.33 eV too low (21%), and its energies to free an H atom 0.48 eV too high (18%). Some of the measured barriers count from H₂ dissolved in the oxide, which could move that first error by 0.1 eV (6%) either way. Those are all in Si, SiGe, SiC or SiO₂, and no other material's, passivant's or step's energy was checked. In 162 cases drawn at random, a wider search from another seed found a top over 0.1 eV lower in r²SCAN for 11, by up to 1.05 eV (65% of its barrier). In 124 cases, VASP's r²SCAN barrier on the same structures differed by 0.01 eV on average (0.9%).", "notes": ["In HSE06 and r²SCAN H281 ends on C14 alone, and not midway in a bond."], "conventions": "The reaction energy is the end's less the start's. Each is this route's own local minimum, with the reactants or the products side by side, and their lowest form can lie well under it. Atoms keep their numbers in the clean stack, but for added ones and the site's own H, which follow those, and z runs across the layers. Each near atom is given in one periodic image, so a bond may cross the cell's edge. An IAO charge is an atom's charge in our DFT code's intrinsic atomic orbitals.", "bonds_in_HSE06": {"broken": ["C10–H281", "C14–Si28"], "formed": ["C14–H281"]}, "barrier_eV": {"HSE06": 3.68, "HISS": 3.95, "r²SCAN": 3.58, "RPBE": 3.42}, "reverse_barrier_eV": {"HSE06": 0.36, "HISS": 0.47, "r²SCAN": 0.34, "RPBE": 0.29}, "reaction_energy_eV": {"HSE06": 3.32, "HISS": 3.48, "r²SCAN": 3.24, "RPBE": 3.13}, "agreement_of_the_functionals": {"spread_of_the_barrier": "0.53 eV, or 14% of HSE06's barrier", "all_give_the_reaction_energy_one_sign": true}, "paths": {"HSE06": {"distance_along_it_angstrom": [0.0, 0.56, 1.24, 1.92, 2.33, 2.74, 3.15], "uncorrected_energy_eV": [0.0, 0.31, 1.66, 3.68, 3.45, 3.36, 3.32], "lengths_angstrom": {"C10–H281": [1.09, 1.1, 1.15, 1.73, 2.11, 2.31, 2.54], "C14–Si28": [1.86, 1.85, 1.88, 1.96, 2.1, 2.23, 2.33], "C14–H281": [3.26, 2.79, 2.12, 1.37, 1.14, 1.12, 1.11], "Si28–H281": [2.44, 2.21, 1.84, 1.69, 1.76, 1.8, 1.85]}}, "r²SCAN": {"distance_along_it_angstrom": [0.0, 0.61, 1.23, 1.91, 2.28, 2.75, 3.11], "uncorrected_energy_eV": [0.0, 0.37, 1.66, 3.58, 3.39, 3.28, 3.24], "lengths_angstrom": {"C10–H281": [1.1, 1.1, 1.16, 1.75, 2.09, 2.33, 2.54], "C14–Si28": [1.86, 1.85, 1.88, 1.96, 2.08, 2.24, 2.34], "C14–H281": [3.26, 2.75, 2.12, 1.38, 1.15, 1.12, 1.11], "Si28–H281": [2.44, 2.18, 1.83, 1.69, 1.75, 1.79, 1.85]}}}, "hydrogen's_vibrations_in_r²SCAN": {"moving_atoms_with_all_others_held": ["H281"], "harmonic_modes_per_cm": {"start": [941, 967, 2943], "top": ["1199i", 941, 1563], "end": [647, 1208, 2717]}, "zero_point_energy_to_add_eV": {"barrier": {"H": -0.145, "D": -0.103}, "reverse_barrier": {"H": -0.128, "D": -0.091}, "reaction_energy": {"H": -0.017, "D": -0.012}}}, "rates": {"about": "Estimates as (kT/h) exp(−barrier/kT), with any zero-point term above, and with no entropy or tunnelling. They are for atoms that already lie as at that end, so the supply of a reactant isn't in them. A barrier under 0.15 eV has none, nor has a path with no top between its ends, or an end that is held or that lies over a dip. The isotope ratio is from the harmonic partition functions of the modes above. An error of 0.1 eV is a factor of 18 at 125 °C, and of 6 at 400 °C.", "forward at 125 °C": {"log10_per_second": {"HSE06": -31.8, "HISS": -35.2, "r²SCAN": -30.6, "RPBE": -28.5}, "spread_in_decades": 6.7, "rate_over_that_with_D_for_every_moving_H": 3.6}, "forward at 400 °C": {"log10_per_second": {"HSE06": -13.3, "HISS": -15.3, "r²SCAN": -12.6, "RPBE": -11.4}, "spread_in_decades": 3.9, "rate_over_that_with_D_for_every_moving_H": 2.2}, "reverse at 125 °C": {"log10_per_second": {"HSE06": 10.0, "HISS": 8.6, "r²SCAN": 10.2, "RPBE": 10.9}, "spread_in_decades": 2.3, "rate_over_that_with_D_for_every_moving_H": 3.2}, "reverse at 400 °C": {"log10_per_second": {"HSE06": 11.4, "HISS": 10.6, "r²SCAN": 11.6, "RPBE": 11.9}, "spread_in_decades": 1.3, "rate_over_that_with_D_for_every_moving_H": 2.1}}, "electrons_in_HSE06": {"gap of 4H-SiC, eV": 3.13, "start": {"iao_charges": {"H281": 0.2, "C10": -0.99, "C14": -1.0, "Si28": 1.05}}, "top": {"iao_charges": {"H281": 0.28, "C10": -1.14, "C14": -0.98, "Si28": 1.09}, "localised orbitals over the valence edge of 4H-SiC": [{"eV": 0.28, "spin": "both", "filling": 1.0, "largest_shares": {"C10": 0.43, "H281": 0.07}}]}, "end": {"iao_charges": {"H281": 0.23, "C10": -1.18, "C14": -0.92, "Si28": 1.1}, "localised orbitals over the valence edge of 4H-SiC": [{"eV": 0.51, "spin": "both", "filling": 1.0, "largest_shares": {"C10": 0.52}}]}}, "ends_in_HSE06": {"start": [{"atom": "H281", "bonds_angstrom": {"C10": 1.094}}, {"atom": "C10", "bonds_angstrom": {"H281": 1.094, "Si23": 1.87, "Si26": 1.87, "Si28": 1.881}, "bond_angles_degrees": [107.1, 107.2, 107.4, 110.6, 111.8, 112.4]}, {"atom": "C14", "bonds_angstrom": {"H188": 1.089, "Si28": 1.856, "Si18": 1.857, "Si25": 1.859}, "bond_angles_degrees": [106.3, 107.8, 108.0, 110.8, 111.6, 112.0]}, {"atom": "Si28", "bonds_angstrom": {"C14": 1.856, "C10": 1.881, "C43": 1.882, "C15": 1.916}, "bond_angles_degrees": [106.0, 107.9, 108.0, 110.7, 111.1, 112.8]}], "end": [{"atom": "H281", "bonds_angstrom": {"C14": 1.112}}, {"atom": "C10", "bonds_angstrom": {"Si28": 1.754, "Si23": 1.814, "Si26": 1.816}, "bond_angles_degrees": [105.3, 111.1, 115.6]}, {"atom": "C14", "bonds_angstrom": {"H188": 1.099, "H281": 1.112, "Si18": 1.883, "Si25": 1.886}, "bond_angles_degrees": [88.5, 97.5, 98.7, 114.9, 118.9, 124.1]}, {"atom": "Si28", "bonds_angstrom": {"C10": 1.754, "C43": 1.851, "C15": 1.884}, "bond_angles_degrees": [108.4, 116.1, 121.3]}]}, "near_atoms_in_HSE06_angstrom": {"start": {"H281": [-1.61, 0.55, -0.53], "C14": [1.36, -0.19, 0.6], "H188": [1.39, -0.17, -0.49], "Si28": [0.09, 1.05, 1.15], "C10": [-1.62, 0.55, 0.57], "Si25": [0.91, -1.91, 1.13], "O228": [0.09, -1.39, -2.08], "C9": [-0.8, -2.39, 0.48], "Si23": [-2.09, -1.18, 1.11], "O266": [1.01, 0.96, -2.28], "C15": [0.58, 2.82, 0.62], "Si201": [0.41, 2.43, -2.14], "Si18": [3.06, 0.3, 1.17], "C43": [0.08, 1.06, 3.04], "O222": [0.9, 3.1, -0.76], "O245": [-1.19, 2.33, -2.04], "Si26": [-2.92, 1.78, 1.11], "C40": [0.92, -1.92, 3.02], "C38": [-2.08, -1.18, 3.0], "C13": [2.19, -3.15, 0.54], "O280": [-3.58, 0.09, -1.81], "C12": [-2.43, 3.49, 0.48], "Si29": [-0.76, 4.02, 1.17], "Si202": [-2.27, 3.37, -1.37], "C33": [3.06, 0.3, 3.05], "H189": [4.26, -0.95, -0.55], "C3": [4.31, -0.94, 0.55], "Si57": [-1.21, 2.27, 3.65], "C41": [-2.93, 1.78, 3.0]}, "top, those over 0.1 Å from the start": {"H281": [0.0, 0.0, 0.0], "C14": [1.26, -0.2, 0.51], "H188": [1.57, -0.16, -0.54], "Si28": [0.03, 1.14, 1.24]}, "end, those over 0.1 Å from the start": {"H281": [0.79, 0.3, -0.16], "C14": [1.49, -0.33, 0.42], "H188": [1.91, -0.69, -0.52], "Si28": [-0.12, 1.17, 1.19]}}, "other_routes_in_r²SCAN": ["Its top lies 0.15 eV over the given one's."], "run_times": ["r²SCAN relaxation in our DFT code (280 atoms): 40 s on 16 vCPUs (AMD EPYC).", "r²SCAN single point with a search for lower states in our DFT code, 4 runs (280 atoms): 90 to 339 s each on 16 vCPUs (AMD EPYC, Intel Xeon).", "sketches of the reaction's routes from a model of springs, 2 runs: 3 to 4 s each on 2 vCPUs (Intel Xeon).", "searches for saddles and their ends with a learned potential, and not DFT, 2 runs (280 atoms): 9 to 23 s each on one shared H100.", "r²SCAN single point in our DFT code, 12 runs (280 atoms): 33 to 94 s each on 16 vCPUs (AMD EPYC, AMD EPYC 9755, Intel Xeon, Intel Xeon 6975P-C).", "r²SCAN relaxation of a reaction's end in our DFT code, 25 runs (280 atoms): 47 to 252 s each on 16 vCPUs (AMD EPYC, AMD EPYC 9755, Intel Xeon, Intel Xeon 6975P-C).", "r²SCAN elastic band in our DFT code, 8 runs (280 atoms): 373 to 1,643 s each on 16 vCPUs (AMD EPYC, AMD EPYC 9755, AMD EPYC 9R45, Intel Xeon).", "HSE06 relaxation in our DFT code (280 atoms): 263 s on 16 vCPUs (AMD EPYC).", "HSE06 single point with a search for lower states in our DFT code (280 atoms): 31 s on one H200.", "HSE06 relaxation of a reaction's end in our DFT code, 2 runs (280 atoms): 239 to 500 s each on 16 vCPUs (AMD EPYC 9755, Intel Xeon).", "HSE06 elastic band in our DFT code (280 atoms): 1,942 s on 32 vCPUs (Intel Xeon).", "HSE06 single point with a search for lower states in our DFT code, 3 runs (280 atoms): 31 to 35 s each on one H100.", "HISS single point with a search for lower states in our DFT code, 3 runs (280 atoms): 45 s each on one H100.", "HISS single point with a search for lower states in our DFT code (280 atoms): 70 s on one H200.", "RPBE single point with a search for lower states in our DFT code, 4 runs (280 atoms): 58 to 167 s each on 16 vCPUs (AMD EPYC, Intel Xeon).", "r²SCAN displacements of hydrogen in our DFT code, 3 runs (280 atoms): 108 to 294 s each on 16 vCPUs (AMD EPYC, AMD EPYC 9755, Intel Xeon).", "search of the reaction's routes with the learned potential PET-MAD (280 atoms): 926 s on 16 vCPUs (AMD EPYC)."]}